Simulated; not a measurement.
{"formula": "Ba3Sc2UO9", "space_group": "P-3m1", "property": "Bader charges", "method": {"name": "r²SCAN, with Bader's analysis of the density", "program": "our DFT code", "known_error": "In our tests on over 100 crystals, our DFT code's and VASP's mean charges of an element differed by 0.01 e in the median, and by about 0.3 e at most, in perchlorates, where our DFT code's match a calculation with all the electrons."}, "notes": ["Sites are numbered by element in the order of the structure's list, and are given only where an element's atoms differ by 0.05 e or more.", "A Bader charge is not an oxidation state: in a salt it's usually smaller, and in an alloy it also counts how the atoms share the space.", "Our own script averages the atoms' charges, and gives any maximum of the density on a bond between two like atoms of a non-metal or metalloid to those atoms.", "The values leave out spin–orbit coupling.", "The remaining notes are on the crystal's structure and ground state.", "Where empty 5f levels set the gap, that in r²SCAN can be far narrower than a hybrid functional's, and we haven't tested it against measurement.", "With spin–orbit coupling a gap in r²SCAN is usually too narrow, so it needn't be nearer the real one than the gap without."], "structure": {"cell": {"a": 5.942, "c": 7.336}, "sites": [["Ba", "1a", 0, 0, 0], ["Ba", "2d", "1/3", "2/3", 0.314], ["Sc", "2d", "1/3", "2/3", 0.8486], ["U", "1b", 0, 0, 0.5], ["O", "3e", 0.5, 0, 0], ["O", "6i", 0.1647, 0.8353, 0.6643]], "relaxed_in": "r²SCAN", "starting_structure": "a calculated one, made by putting other elements into a structure from the Materials Project or the Crystallography Open Database and relaxing it with the learned potential PET-OMat"}, "values": {"mean_charges_e": {"Ba": 1.59, "Sc": 2.08, "U": 2.91, "O": -1.31}, "charges_of_unlike_sites_e": {"O1": -1.4, "O2": -1.27}, "mean_basin_volumes_Å3": {"Ba": 22.8, "Sc": 8.3, "U": 13.6, "O": 14.0}}, "ground_state": {"method": "r²SCAN", "program": "our DFT code", "energy_above_hull_meV_per_atom": 0, "magnetic_order": "none"}, "run_times": {"this_property": ["Our DFT code, r²SCAN single point with Bader charges (15 atoms, 240 k-points): 21 s on 4 vCPUs (Intel Xeon)."]}}